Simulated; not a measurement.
{"material": "amorphous Zn₅₆Si₂₄Sn₂₀ oxide", "family": "amorphous oxide semiconductors", "design": {"base": "Zn", "second": "Si", "second_percent": 24, "third": "Sn", "third_percent": 20, "fourth": null, "fourth_percent": 0}, "nominal_atomic_percent": {"O": 59.02, "Si": 9.84, "Sn": 8.2, "Zn": 22.95}, "method": "One cell of this glass, which learned potentials quenched from the melt and DFT then relaxed. One cell's values scatter about the glass's. Springs kept the hot anions from pairing. So fast a quench leaves more disorder than a real glass has, and the composition may really crystallise or unmix. VASP then calculated the cells in r²SCAN+rVV10 at one k-point, without spin. A cell counts as relaxed if no force is over 0.15 eV/Å. A learned potential proposes how the ions follow a strain or a field, and directions in which it slides are pinned. That can leave one cell's modulus a fifth too high. The moduli are Voigt's averages, an upper bound. Neighbours are counted within 1.32 times the cation's usual distance to its three nearest anions, and their means are over the cations. The mean bond length averages each kind of bond's median. The formation energy is from the elements' crystals and molecules, whose runs had their own cutoff and k-meshes, with no correction. The electrons' responses are plain r²SCAN's. The spectrum is of independent electrons on a finer mesh, with the empty bands raised by HSE06's shift. Tauc's line is fitted where α is 30,000 to 200,000 per cm, and no gap is given where it ends well below the cells' lowest transitions. The index is at 633 nm, from ε∞ in a finite field, with that spectrum's dispersion.", "check_against_measurements": {"summary": "Against measurements on dense films and bulk glasses of oxides and oxynitrides, this method's mean error, and its root-mean-square error in a change, were: density 1% low and 5% (45 cases); Young's modulus 18% low and 21% (29 cases); index 1% high and 3% (34 cases); dielectric constant κ 3% low and 37% (76 cases); Tauc gap 13% low and 23% (31 cases, and 1 with no value). Over amorphous materials of all sorts, they were 1% high and 2% for 50 bond lengths, and 1% high and 13% for 53 coordination numbers. No formation energy or thermal conductivity was compared.", "properties": {"density": {"bar": "met", "least_change_taken_as_resolved": "12%"}, "Young's modulus": {"bar": "missed, with an error in a change of 21% (23% among films), against a bar of 11% and 64% for predicting no change", "least_change_taken_as_resolved": "26%"}, "refractive index": {"bar": "missed, with an error in a change of 4.1% among films, against a bar of 3.5% and 19% for predicting no change", "least_change_taken_as_resolved": "7%"}, "dielectric constant κ": {"bar": "missed, with an error in a change of 37% (45% among films), against a bar of 15% and 90% for predicting no change", "least_change_taken_as_resolved": "57%"}, "mean bond length": {"bar": "missed, with an error in a change of 2.7% among films, against a bar of 2% and 22% for predicting no change", "least_change_taken_as_resolved": "4%"}, "mean coordination number": {"bar": "missed, with an error in a change of 13% (15% among films), against a bar of 10% and 69% for predicting no change", "least_change_taken_as_resolved": "17%"}}}, "atoms_in_the_cell": {"O": 59, "Si": 10, "Sn": 8, "Zn": 23}, "density_g_per_cm3": 5.1, "youngs_modulus_gpa": 102.683, "mean_coordination": 4.512, "mean_bond_length_angstrom": 1.932, "formation_energy_ev_per_atom": -2.049, "bulk_modulus_gpa": 97.677, "shear_modulus_gpa": 38.754, "failures": [], "structure_from_the_learned_potential": {"cubic_cell_side_angstrom": 10.618, "positions_angstrom": {"O": [[3.902, 1.099, 8.356], [7.285, 8.213, 9.602], [3.275, 8.404, 5.016], [3.79, 5.756, 4.102], [9.362, 0.778, 5.955], [2.416, 9.859, 7.395], [9.099, 9.956, 3.589], [6.131, 9.712, 4.373], [9.393, 2.553, 8.356], [10.593, 8.433, 5.958], [2.316, 5.281, 9.766], [9.605, 8.296, 8.416], [0.852, 8.897, 2.212], [8.276, 3.273, 1.037], [4.011, 8.802, 2.231], [5.451, 5.582, 9.405], [6.889, 4.381, 7.359], [1.336, 5.518, 5.082], [0.338, 5.474, 8.115], [7.637, 1.003, 9.921], [8.956, 4.734, 4.834], [10.408, 1.232, 1.151], [1.32, 7.649, 9.713], [9.14, 7.241, 3.627], [0.701, 0.413, 4.249], [0.939, 2.984, 3.289], [3.901, 4.05, 6.937], [7.923, 9.005, 6.348], [8.808, 6.583, 6.622], [4.501, 1.781, 0.288], [3.271, 0.771, 2.863], [5.257, 10.115, 9.835], [4.915, 6.296, 1.739], [2.694, 10.472, 10.477], [9.026, 9.473, 0.213], [9.496, 6.947, 0.228], [4.39, 7.737, 10.415], [1.846, 2.687, 9.384], [8.05, 5.172, 9.546], [5.498, 3.57, 1.995], [9.031, 1.997, 3.693], [3.355, 3.262, 3.931], [1.885, 6.393, 2.231], [6.522, 0.594, 1.752], [7.543, 5.498, 2.589], [6.277, 6.974, 4.379], [2.491, 6.81, 7.478], [6.298, 4.142, 4.8], [5.126, 9.808, 6.944], [2.606, 3.885, 1.212], [10.024, 5.009, 2.455], [6.492, 8.459, 1.586], [0.129, 0.153, 8.795], [0.139, 3.973, 0.205], [1.424, 2.357, 6.344], [6.861, 1.859, 6.338], [5.544, 7.006, 6.986], [6.324, 3.132, 9.466], [3.675, 0.963, 5.704]], "Si": [[6.639, 4.643, 8.926], [1.72, 3.85, 10.466], [3.765, 0.077, 7.043], [4.063, 0.564, 9.945], [8.92, 5.638, 3.481], [8.901, 8.095, 9.861], [4.98, 7.869, 1.288], [9.709, 0.656, 4.367], [1.566, 6.367, 8.724], [9.179, 8.141, 6.825]], "Sn": [[5.205, 8.285, 5.548], [9.992, 2.976, 2.025], [6.959, 9.912, 0.192], [5.613, 5.195, 3.291], [2.243, 1.695, 4.476], [0.05, 1.401, 7.326], [6.515, 2.367, 0.723], [2.01, 4.721, 3.329]], "Zn": [[5.426, 3.249, 6.288], [7.436, 2.07, 8.182], [3.111, 5.502, 6.045], [5.537, 7.523, 8.825], [0.658, 7.229, 1.023], [1.876, 8.302, 6.358], [7.884, 3.035, 4.938], [7.493, 8.414, 3.544], [3.795, 2.546, 2.026], [2.986, 7.483, 3.367], [9.736, 4.343, 9.099], [1.572, 9.517, 9.174], [2.83, 2.883, 7.824], [5.061, 10.539, 2.997], [10.007, 10.105, 1.786], [8.379, 5.366, 0.818], [4.029, 5.677, 0.061], [10.586, 8.503, 3.987], [7.03, 5.896, 6.12], [2.396, 10.028, 1.746], [6.972, 10.605, 6.05], [10.363, 5.507, 6.128], [9.604, 1.113, 10.043]]}}, "structure_relaxed_by_dft": {"cubic_cell_side_angstrom": 10.62, "positions_angstrom": {"O": [[3.912, 1.106, 8.353], [7.28, 8.203, 9.602], [3.262, 8.408, 5.014], [3.804, 5.763, 4.11], [9.356, 0.783, 5.95], [2.406, 9.879, 7.392], [9.094, 9.957, 3.581], [6.129, 9.713, 4.374], [9.403, 2.559, 8.349], [10.589, 8.449, 5.958], [2.302, 5.278, 9.756], [9.605, 8.283, 8.414], [0.862, 8.894, 2.213], [8.275, 3.273, 1.053], [4.023, 8.809, 2.231], [5.424, 5.566, 9.419], [6.881, 4.388, 7.365], [1.346, 5.521, 5.093], [0.324, 5.487, 8.115], [7.645, 0.999, 9.921], [8.982, 4.72, 4.835], [10.417, 1.229, 1.157], [1.318, 7.655, 9.722], [9.151, 7.239, 3.636], [0.7, 0.412, 4.244], [0.951, 2.991, 3.281], [3.896, 4.054, 6.934], [7.919, 9.017, 6.355], [8.799, 6.589, 6.607], [4.505, 1.785, 0.288], [3.27, 0.77, 2.865], [5.254, 10.115, 9.839], [4.925, 6.296, 1.744], [2.686, 10.483, 10.474], [9.026, 9.465, 0.21], [9.5, 6.939, 0.234], [4.382, 7.735, 10.417], [1.862, 2.673, 9.388], [8.037, 5.186, 9.552], [5.502, 3.569, 2.004], [9.035, 2.002, 3.687], [3.362, 3.265, 3.934], [1.898, 6.387, 2.23], [6.523, 0.587, 1.746], [7.551, 5.496, 2.6], [6.285, 6.977, 4.38], [2.492, 6.82, 7.484], [6.311, 4.143, 4.808], [5.12, 9.804, 6.94], [2.639, 3.906, 1.193], [10.033, 5.011, 2.448], [6.502, 8.46, 1.583], [0.111, 0.143, 8.786], [0.144, 3.958, 0.206], [1.424, 2.354, 6.341], [6.86, 1.86, 6.347], [5.515, 6.999, 6.982], [6.337, 3.128, 9.476], [3.679, 0.971, 5.702]], "Si": [[6.626, 4.643, 8.934], [1.726, 3.846, 10.461], [3.767, 0.084, 7.042], [4.059, 0.57, 9.942], [8.936, 5.635, 3.485], [8.901, 8.084, 9.862], [4.986, 7.869, 1.283], [9.706, 0.655, 4.361], [1.557, 6.374, 8.726], [9.176, 8.146, 6.822]], "Sn": [[5.197, 8.283, 5.538], [9.998, 2.976, 2.025], [6.963, 9.913, 0.181], [5.622, 5.193, 3.297], [2.247, 1.695, 4.471], [0.047, 1.395, 7.32], [6.518, 2.366, 0.73], [2.02, 4.729, 3.348]], "Zn": [[5.426, 3.256, 6.292], [7.443, 2.064, 8.188], [3.139, 5.533, 6.055], [5.52, 7.512, 8.826], [0.663, 7.218, 1.029], [1.868, 8.309, 6.366], [7.9, 3.029, 4.967], [7.5, 8.419, 3.543], [3.793, 2.54, 2.022], [2.988, 7.492, 3.359], [9.725, 4.353, 9.106], [1.563, 9.52, 9.175], [2.826, 2.887, 7.816], [5.067, 10.534, 2.985], [10.01, 10.095, 1.777], [8.364, 5.371, 0.821], [4.01, 5.648, 0.091], [10.591, 8.508, 3.984], [7.019, 5.903, 6.121], [2.406, 10.027, 1.739], [6.951, 10.608, 6.051], [10.366, 5.518, 6.13], [9.616, 1.126, 10.045]]}}, "run_times": ["melt and quench on the learned potential PET-MAD-S 1.6 (with VASP's single points, to correct its pressure), 6 runs (100 atoms): 2,705 to 5,891 s each on 16 vCPUs (AMD EPYC, Intel Xeon).", "r²SCAN+rVV10 relaxation in VASP, 6 runs (100 atoms): 945 to 2,258 s each on 16 vCPUs (AMD EPYC, Intel Xeon).", "r²SCAN response to a field in VASP, 4 runs (100 atoms): 1,693 to 2,543 s each on 16 vCPUs (AMD EPYC).", "r²SCAN+rVV10 force constants in VASP, 4 runs (100 atoms): 1,417 to 2,708 s each on 16 vCPUs (AMD EPYC, Intel Xeon).", "r²SCAN+rVV10 elastic constants in VASP, 6 runs (100 atoms): 2,069 to 4,151 s each on 16 vCPUs (AMD EPYC).", "HSE06 levels in VASP, 4 runs (100 atoms): 272 to 390 s each on 16 vCPUs (AMD EPYC, Intel Xeon).", "r²SCAN optical spectrum in VASP, 4 runs (100 atoms): 1,495 to 2,314 s each on 16 vCPUs (AMD EPYC)."]}